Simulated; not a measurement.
{"material": "amorphous SiO₂/largely crystalline HfO₂ with an oxide layer of Ba", "family": "dipole layers between amorphous silica and largely crystalline hafnia", "design": {"dopant": "Ba", "codopant": null, "share": 50}, "added_cations_1e14_per_cm2": {"Ba": 7.26}, "method": "Learned potentials made this structure. NEP89 quenched the two films, and PET-MAD relaxed them, and then, with every mass set to 25 u, melted the middle of the stack at 5000 K, held it at 3200 K for 4.5 ps, cooled it to 1400 K in 9 ps and then to 100 K, and relaxed it. r²SCAN at 500 eV (PAW, Γ point, dipole correction) then relaxed it for up to 12 steps, towards 0.12 eV/Å. Atoms tagged 0 stayed where the potentials put them, and those tagged 2 moved as one body. The undoped stacks' and crystalline oxides' values were calculated beforehand in the DFT code, with the same PAW files. A threshold shift is the vacuum step of a blank, which is the same stack with a layer of HfO₂, less this stack's.", "check_against_measurements": "This method missed its check: for six elements, differences between mean shifts were 0.32 V off, where 0.25 was allowed and predicting no change gives 0.44. That supports a large change's direction, and not its size. The other quantities are unchecked. No measured shift was compared for Ba.", "limits": "There is no silicon channel, gate metal or fixed charge, and the layer was put at the interface by hand. The potentials have no explicit long-range electrostatics. PET-MAD's energies favour large dipoles more than r²SCAN's do, so it probably exaggerates differences between layers. The slab's free faces can set its gap. The melt's height is fixed by an assumed volume for each oxide, which the added thickness mostly repeats.", "note": "This is one small glass. Its step scatters from glass to glass by 0.6 to 1.2 V, depending on the layer, so only the mean of many is a prediction. A state's shares are as the DFT code divides it among the atoms, and another division would give other shares.", "zero_of_the_shifts": "The blank only adds HfO₂ to HfO₂, which should shift nothing, yet its vacuum step lies 0.26 ± 0.05 V from that of the stack with no layer, for an unknown cause. So the zero of these shifts is unsure by about that much, and those from the blank were mostly more negative than the measured ones.", "threshold_shift_of_all_cells_V": {"mean": -1.329, "standard_error": 0.079, "cells": 126, "mean_from_the_stack_with_no_layer": -1.066}, "r2SCAN": {"vacuum_step_hafnia_less_silica_eV": -0.205, "slab_gap_eV": 3.565, "highest_filled_state_shares": {"O": 0.96, "Si": 0.0, "Hf": 0.04, "Ba": 0.0}, "lowest_empty_state_shares": {"O": 0.56, "Si": 0.06, "Hf": 0.04, "Ba": 0.33}, "threshold_shift_V": -1.475, "largest_force_left_eV_per_angstrom": 0.098, "dopants": {"Ba": {"effective_coordination_number": 5.17, "oxygen_bond_angstrom": 2.708, "share_of_its_oxygens_on_Si": 0.5, "share_of_its_oxygens_on_Hf": 0.68}}, "Si_O_Si_bridges": 41, "oxygens_on_one_Si": 14, "O_O_bonds": 0}, "structure_from_the_learned_potentials": {"cell_angstrom": [10.5, 10.5, 30.0], "elements": "O O Si O O Si O Si Si O O O Si O O O O O O O O O O Si O O O O O Si Si O Si Si O O O O Si O O O O Si Si O Si Si Si O O Si Si O Si O O O Si O O O Si O Si O O Si O O O Si O O Hf O O O Hf O Hf O O O O O O Hf O O Hf O O O O O Hf O Hf O Hf O Hf O Hf Hf O Hf Hf Hf O Hf O O Hf O O Hf O Hf O Hf O O O O O O O O Hf Hf O Hf O O O O Hf O Hf O O O O O Ba O Ba O Ba Ba Ba O O O Ba Ba O Ba", "tags": "1011100100000111101111000110011001011110001000101000001011010010000110101212212112111221121111211222112222122221212121221122122111121112222112121111111111111111", "positions_angstrom": [[6.931, 8.108, 11.544], [4.267, 9.809, 8.868], [3.139, 1.512, 11.725], [4.357, 6.258, 16.458], [0.262, 4.296, 11.288], [1.011, 0.326, 6.82], [6.202, 9.382, 6.947], [9.59, 1.484, 17.312], [4.406, 6.244, 7.289], [1.91, 1.123, 5.719], [3.037, 5.492, 7.68], [6.726, 3.792, 5.26], [10.164, 8.204, 6.708], [1.096, 6.431, 10.041], [8.926, 0.282, 18.199], [3.07, 0.151, 12.612], [9.91, 1.715, 11.55], [7.624, 4.59, 7.678], [2.391, 9.16, 10.565], [4.6, 2.195, 12.011], [1.695, 8.508, 13.079], [2.889, 1.163, 10.166], [8.337, 10.475, 7.938], [10.288, 6.881, 9.249], [7.386, 8.302, 8.986], [1.902, 3.902, 9.397], [8.504, 10.164, 10.699], [5.408, 3.419, 7.541], [9.9, 5.67, 8.243], [2.852, 9.087, 12.151], [5.99, 1.414, 12.509], [10.489, 1.35, 7.526], [3.357, 1.663, 6.246], [1.582, 4.965, 10.541], [8.288, 2.269, 6.606], [1.902, 2.422, 12.275], [2.708, 5.255, 11.587], [6.06, 5.757, 14.347], [8.051, 8.557, 10.438], [9.252, 4.658, 5.756], [2.946, 2.609, 7.527], [0.332, 9.541, 6.095], [5.821, 10.37, 12.082], [2.288, 4.052, 7.855], [7.985, 3.82, 6.287], [8.599, 2.178, 9.242], [8.531, 1.359, 10.704], [4.647, 9.438, 7.326], [2.802, 10.228, 9.398], [0.233, 6.815, 6.073], [1.908, 10.267, 8.045], [6.268, 4.406, 8.531], [8.918, 1.454, 7.844], [4.84, 5.424, 5.923], [4.691, 5.307, 15.16], [10.433, 8.205, 8.322], [5.008, 3.865, 15.975], [6.367, 4.029, 10.048], [7.622, 9.087, 7.601], [9.28, 7.463, 10.462], [4.16, 0.255, 6.473], [5.475, 5.844, 8.498], [0.335, 2.929, 12.175], [4.175, 7.852, 7.079], [10.364, 5.351, 6.711], [8.543, 8.26, 6.548], [1.026, 4.237, 6.854], [5.86, 8.844, 12.583], [6.37, 8.591, 14.07], [4.233, 2.712, 5.329], [7.316, 1.896, 11.64], [5.255, 3.833, 5.945], [7.927, 7.124, 19.753], [6.75, 0.703, 24.68], [8.262, 8.825, 18.539], [6.753, 4.202, 24.69], [1.499, 0.7, 24.681], [10.115, 8.118, 18.936], [2.794, 9.443, 24.312], [3.092, 1.166, 16.365], [6.375, 5.865, 20.295], [9.52, 2.45, 22.921], [4.999, 0.8, 21.084], [3.375, 5.131, 14.258], [2.891, 4.271, 20.777], [9.191, 7.702, 24.733], [6.798, 5.949, 22.728], [4.479, 4.607, 17.843], [4.833, 2.776, 18.731], [6.795, 9.452, 22.723], [3.064, 6.348, 20.924], [0.055, 7.664, 21.234], [5.485, 4.171, 21.11], [9.765, 1.158, 15.744], [6.799, 2.459, 22.726], [1.481, 6.064, 19.736], [2.423, 0.882, 18.169], [1.547, 5.946, 22.728], [2.797, 2.446, 24.314], [6.751, 7.704, 24.682], [8.266, 4.614, 17.921], [6.394, 5.222, 18.324], [8.046, 9.449, 24.307], [4.267, 9.445, 22.921], [0.133, 0.7, 23.207], [8.047, 2.448, 24.311], [6.63, 9.596, 19.427], [8.047, 5.949, 24.314], [2.795, 5.944, 24.316], [0.132, 7.699, 23.208], [3.94, 7.696, 24.738], [1.323, 3.906, 19.434], [3.945, 4.195, 24.74], [8.374, 2.686, 17.418], [5.381, 7.697, 23.211], [10.144, 5.071, 18.405], [4.269, 5.947, 22.928], [0.837, 9.288, 20.348], [1.498, 7.696, 24.684], [0.136, 4.2, 23.211], [7.643, 8.346, 16.75], [4.85, 9.465, 20.263], [9.191, 0.697, 24.732], [9.518, 9.45, 22.915], [4.291, 6.054, 19.354], [3.939, 0.691, 24.734], [1.549, 2.456, 22.727], [4.051, 10.229, 18.605], [8.118, 4.67, 20.067], [0.464, 2.142, 17.971], [7.516, 7.174, 15.154], [5.386, 4.199, 23.215], [2.477, 4.31, 17.762], [4.154, 2.652, 20.604], [5.256, 7.539, 21.101], [4.272, 2.449, 22.927], [1.545, 9.447, 22.724], [9.195, 4.198, 24.734], [5.381, 0.697, 23.209], [8.22, 5.472, 16.129], [9.791, 6.118, 20.18], [1.502, 4.199, 24.689], [2.369, 2.068, 19.796], [9.519, 5.949, 22.924], [0.033, 4.263, 20.988], [1.353, 9.826, 18.446], [5.149, 5.407, 11.649], [4.319, 8.297, 12.287], [8.031, 3.359, 14.597], [0.005, 0.433, 21.019], [2.261, 7.46, 17.718], [2.001, 3.082, 15.361], [1.005, 6.143, 13.393], [9.157, 7.521, 14.205], [6.263, 1.642, 14.054], [2.813, 8.399, 20.394], [8.308, 1.881, 20.577], [10.012, 9.86, 13.898], [10.404, 3.369, 13.645], [5.594, 0.994, 16.665]]}, "structure_after_r2SCAN": {"cell_angstrom": [10.5, 10.5, 30.0], "elements": "O O Si O O Si O Si Si O O O Si O O O O O O O O O O Si O O O O O Si Si O Si Si O O O O Si O O O O Si Si O Si Si Si O O Si Si O Si O O O Si O O O Si O Si O O Si O O O Si O O Hf O O O Hf O Hf O O O O O O Hf O O Hf O O O O O Hf O Hf O Hf O Hf O Hf Hf O Hf Hf Hf O Hf O O Hf O O Hf O Hf O Hf O O O O O O O O Hf Hf O Hf O O O O Hf O Hf O O O O O Ba O Ba O Ba Ba Ba O O O Ba Ba O Ba", "tags": "1011100100000111101111000110011001011110001000101000001011010010000110101212212112111221121111211222112222122221212121221122122111121112222112121111111111111111", "positions_angstrom": [[6.952, 8.071, 11.536], [4.267, 9.809, 8.868], [3.141, 1.431, 11.721], [4.969, 6.296, 16.291], [0.22, 4.234, 11.249], [1.011, 0.326, 6.82], [6.202, 9.382, 6.947], [9.965, 1.37, 17.068], [4.406, 6.244, 7.289], [1.91, 1.123, 5.719], [3.037, 5.492, 7.68], [6.726, 3.792, 5.26], [10.164, 8.204, 6.708], [1.098, 6.414, 10.022], [9.314, 0.238, 18.063], [3.038, 0.06, 12.588], [9.884, 1.7, 11.584], [7.624, 4.59, 7.678], [2.414, 9.088, 10.534], [4.586, 2.115, 12.061], [1.74, 8.362, 13.025], [2.894, 1.119, 10.158], [8.337, 10.475, 7.938], [10.288, 6.881, 9.249], [7.386, 8.302, 8.986], [1.928, 3.917, 9.402], [8.522, 10.145, 10.696], [5.408, 3.419, 7.541], [9.9, 5.67, 8.243], [2.882, 8.984, 12.122], [5.996, 1.332, 12.507], [10.489, 1.35, 7.526], [3.357, 1.663, 6.246], [1.545, 4.95, 10.568], [8.288, 2.269, 6.606], [1.907, 2.353, 12.235], [2.624, 5.21, 11.668], [6.412, 5.692, 14.073], [8.056, 8.54, 10.439], [9.252, 4.658, 5.756], [2.946, 2.609, 7.527], [0.332, 9.541, 6.095], [5.806, 10.306, 12.033], [2.288, 4.052, 7.855], [7.985, 3.82, 6.287], [8.599, 2.178, 9.242], [8.525, 1.345, 10.701], [4.647, 9.438, 7.326], [2.799, 10.19, 9.397], [0.233, 6.815, 6.073], [1.908, 10.267, 8.045], [6.268, 4.406, 8.531], [8.918, 1.454, 7.844], [4.84, 5.424, 5.923], [5.08, 5.329, 14.986], [10.433, 8.205, 8.322], [5.419, 3.865, 15.722], [6.36, 4.008, 10.038], [7.622, 9.087, 7.601], [9.281, 7.45, 10.445], [4.16, 0.255, 6.473], [5.475, 5.844, 8.498], [0.356, 2.906, 12.187], [4.175, 7.852, 7.079], [10.364, 5.351, 6.711], [8.543, 8.26, 6.548], [1.026, 4.237, 6.854], [5.891, 8.796, 12.587], [6.437, 8.565, 14.064], [4.233, 2.712, 5.329], [7.284, 1.855, 11.601], [5.255, 3.833, 5.945], [8.421, 7.108, 19.619], [7.331, 0.639, 24.469], [8.706, 8.758, 18.362], [7.334, 4.138, 24.479], [2.08, 0.637, 24.47], [10.578, 8.005, 18.71], [3.375, 9.379, 24.101], [3.57, 1.06, 16.194], [6.882, 5.806, 20.055], [10.101, 2.387, 22.71], [5.536, 0.743, 20.876], [3.71, 5.21, 14.166], [3.439, 4.224, 20.583], [9.772, 7.639, 24.522], [7.379, 5.885, 22.517], [5.025, 4.512, 17.642], [5.406, 2.73, 18.536], [7.376, 9.388, 22.512], [3.632, 6.284, 20.742], [0.592, 7.6, 21.022], [6.034, 4.106, 20.889], [9.978, 0.94, 15.524], [7.38, 2.395, 22.515], [2.032, 6.024, 19.538], [2.781, 0.816, 17.936], [2.128, 5.883, 22.517], [3.378, 2.382, 24.103], [7.332, 7.64, 24.471], [8.808, 4.582, 17.665], [6.932, 5.168, 18.082], [8.627, 9.385, 24.096], [4.848, 9.381, 22.71], [0.714, 0.636, 22.996], [8.628, 2.385, 24.1], [6.953, 9.436, 19.079], [8.628, 5.886, 24.102], [3.376, 5.88, 24.105], [0.713, 7.636, 22.996], [4.521, 7.633, 24.528], [1.895, 3.922, 19.235], [4.526, 4.131, 24.529], [8.847, 2.652, 17.195], [5.962, 7.633, 23.0], [10.68, 5.047, 18.147], [4.85, 5.883, 22.717], [1.355, 9.195, 20.11], [2.079, 7.632, 24.472], [0.717, 4.136, 23.0], [8.063, 8.309, 16.578], [5.272, 9.398, 20.105], [9.772, 0.633, 24.521], [10.099, 9.387, 22.704], [4.824, 5.971, 19.134], [4.52, 0.628, 24.523], [2.13, 2.392, 22.516], [4.419, 10.214, 18.504], [8.661, 4.653, 19.798], [0.908, 1.976, 17.616], [7.756, 7.13, 15.002], [5.967, 4.135, 23.004], [3.004, 4.3, 17.508], [4.686, 2.582, 20.394], [5.746, 7.454, 20.897], [4.852, 2.385, 22.716], [2.126, 9.384, 22.514], [9.776, 4.134, 24.523], [5.962, 0.633, 22.998], [8.637, 5.452, 15.87], [10.305, 6.098, 19.942], [2.083, 4.135, 24.478], [2.899, 2.08, 19.505], [10.1, 5.886, 22.713], [0.555, 4.193, 20.746], [1.804, 9.687, 18.186], [5.105, 5.442, 11.618], [4.358, 8.23, 12.276], [8.045, 3.32, 14.45], [0.597, 0.366, 20.781], [2.787, 7.347, 17.483], [2.555, 2.98, 15.121], [0.99, 6.044, 13.583], [9.284, 7.516, 13.934], [6.344, 1.496, 14.034], [3.327, 8.325, 20.186], [8.969, 2.006, 20.374], [10.139, 9.865, 13.618], [10.533, 3.367, 13.67], [6.084, 0.553, 16.679]]}, "run_times": ["melt and quench of 2 cells with the learned potential PET-MAD, 64 runs (160 atoms): 2,282 to 7,462 s each on 4 vCPUs (AMD EPYC, Intel Xeon).", "r²SCAN relaxation, 126 runs (160 atoms): 100 to 864 s each on 16 vCPUs (AMD EPYC, Intel Xeon).", "HSE06 single point, 4 runs (160 atoms): 441 to 710 s each on 16 vCPUs (AMD EPYC, Intel Xeon)."]}